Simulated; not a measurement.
{"subject": "Segregation of W in place of Ni to the (011) twin boundary of NiSi (MnP type)", "series": ["Guests in place of Ni at the (011) twin boundary of NiSi (MnP type), in which the guest changes", "W in place of Ni at the grain boundaries of NiSi (MnP type), in which the boundary changes"], "method": "Plane-wave PAW r²SCAN, at a cutoff of 480 eV, with no spin–orbit coupling, zero-point energy or entropy. The periodic cell has 160 sites and one guest for every 0.66 nm² of the boundary, 8.3 Å from its images. Its size is fixed, and its second boundary, whose atoms are held, is 14.4 Å away. The learned potential PET-MAD proposed forms at the boundary from 48 starts. r²SCAN relaxed 5 of those forms, mostly the likeliest to be lowest. The perfect crystal, in a cell of 96 sites, was searched likewise. Throughout, the perfect crystal included, the guest replaces one Ni atom. It may prefer another sort of site, which isn't compared here. A guest beside a vacancy wasn't tried, and a large one may lie lower there. Relaxations ran to 0.015 eV/Å, looser than the program's default, on 6 k-points with a Gaussian smearing of 0.25 eV. Each energy is a single point on 31 k-points, at a smearing of 0.15 eV, with a search for lower electronic states, extrapolated to no smearing. In those the program solves a few k-points and interpolates to the rest, which isn't its default, and the search's trials take a coarser mesh. The other cells' meshes are about as dense. The other methods are such single points on r²SCAN's lowest structures, scaled to their own volume of NiSi: PBEsol (360 eV, lengths × 0.9978) and RPBE (360 eV, lengths × 1.0162). Neighbours are an element's atoms up to 1.25 times as far as its nearest. A segregation energy is a form's energy less that of the guest's lowest form in the perfect crystal, so a negative one means that the boundary binds it. Whether the guest would dissolve or precipitate isn't tested.", "known_errors": "In our tests on 6 cases in conducting compounds, twice the area moved the lowest segregation energy by 0.03 eV on average (3% of the mean size, and at most 0.05 eV), and the change in the work of separation by 0.02 eV on average (2% of the mean size, and at most 0.03 eV). Harder searches on other potentials found a form over 0.05 eV lower, in the bulk or at the boundary, in 1 of 20 random cases, and on the faces in 1 of 20. The wider cells were of NiAl, RuAl and TiN, the searches were in those, ZrN and TaN, and neither had a silicide or an antisite.", "lab_check": "Too few measurements could be compared to pass or fail our segregation energies in conducting compounds. Against the only one, a loosely measured free energy in NiAl, r²SCAN bound the guest too strongly, by 438% of the measured size.", "clean_boundary": {"method": "r²SCAN", "crystal": "MnP type", "disorientation_deg": 62.13, "energy_J_m2": 0.279, "excess_volume_A": 0.04, "work_of_separation_J_m2": 3.16, "roomiest_hole_radius_A": 1.95, "roomiest_hole_radius_in_the_bulk_A": 1.93, "repeat_in_coincidence_cells": 1, "found_by": "A search of 854 trials on interatomic potentials, ranked by the learned PET-MAD, varied the grains' slide, the boundary's number of atoms and its repeat, at the crystal's composition. r²SCAN relaxed the lowest candidates, and this is the lowest of those that ended soundly, or the simplest that ties with it."}, "in_the_perfect_crystal": [{"form": "in place of Ni", "r²SCAN": {"site_without_the_guest": {"neighbours": "6 Si at a mean 2.34 Å and 4 Ni at a mean 2.67 Å", "Voronoi_volume_A3": 11.5}, "guest_to_neighbours_A": {"Si": [2.36, 2.45, 2.45, 2.46, 2.46, 2.5], "Ni": [2.69, 2.69, 2.7, 2.78, 3.26, 3.26]}, "guest_Voronoi_volume_A3": 12.8, "largest_move_of_the_host_A": 0.16, "guest_Bader_charge_e": 0.13}}], "at_the_boundary": [{"form": "in place of Ni, 2.7 Å from the plane", "such_places_per_nm2": 12.05, "r²SCAN": {"site_without_the_guest": {"neighbours": "6 Si at a mean 2.33 Å and 5 Ni at a mean 2.80 Å", "Voronoi_volume_A3": 11.6}, "guest_to_neighbours_A": {"Si": [2.34, 2.43, 2.44, 2.46, 2.48, 2.5], "Ni": [2.7, 2.71, 2.79, 2.85, 2.98]}, "guest_Voronoi_volume_A3": 12.9, "largest_move_of_the_host_A": 0.23, "guest_Bader_charge_e": 0.12, "segregation_energy_eV": -0.16}}, {"form": "in place of Ni, on the plane (the roomiest site)", "such_places_per_nm2": 6.02, "r²SCAN": {"site_without_the_guest": {"neighbours": "6 Si at a mean 2.39 Å and 5 Ni at a mean 2.74 Å", "Voronoi_volume_A3": 12.0}, "guest_to_neighbours_A": {"Si": [2.43, 2.43, 2.43, 2.43, 2.57, 2.57], "Ni": [2.67, 2.7, 2.7, 2.92, 2.93]}, "guest_Voronoi_volume_A3": 13.2, "largest_move_of_the_host_A": 0.11, "guest_Bader_charge_e": 0.21, "segregation_energy_eV": -0.05}}, {"form": "in place of Ni, 3.1 Å from the plane", "such_places_per_nm2": 12.05, "r²SCAN": {"site_without_the_guest": {"neighbours": "6 Si at a mean 2.33 Å and 4 Ni at a mean 2.68 Å", "Voronoi_volume_A3": 11.5}, "guest_to_neighbours_A": {"Si": [2.37, 2.43, 2.43, 2.44, 2.49, 2.51], "Ni": [2.67, 2.72, 2.73, 2.74, 3.18]}, "guest_Voronoi_volume_A3": 12.8, "largest_move_of_the_host_A": 0.17, "guest_Bader_charge_e": 0.13, "segregation_energy_eV": 0.1}}, {"form": "in place of Ni, on the plane (the tightest site)", "such_places_per_nm2": 6.02, "r²SCAN": {"site_without_the_guest": {"neighbours": "6 Si at a mean 2.30 Å and 5 Ni at a mean 2.80 Å", "Voronoi_volume_A3": 11.2}, "guest_to_neighbours_A": {"Si": [2.38, 2.38, 2.4, 2.4, 2.48, 2.48], "Ni": [2.57, 2.72, 2.72, 2.99, 2.99]}, "guest_Voronoi_volume_A3": 12.7, "largest_move_of_the_host_A": 0.24, "guest_Bader_charge_e": 0.05, "segregation_energy_eV": 0.29}}], "lowest_form": {"segregation_energy_eV": {"r²SCAN": -0.16, "PBEsol": -0.15, "RPBE": -0.15}, "agreement": "The methods agree on the sign. In r²SCAN, PBEsol and RPBE the boundary binds the guest. They span 0.01 eV, or 6% of the largest."}, "cohesion": {"method": "The cell is parted at the weakest cut that was found for the clean boundary (others may be as weak) by 13 Å of vacuum, with a dipole correction, and relaxed. The change in the work of separation is the guest's energy on the faces less that in its lowest form at the boundary (Rice and Wang's measure), so a positive one strengthens it and a negative one embrittles it. This is ideal brittle parting, with no plasticity, and it matters only as far as the guest gathers there. r²SCAN relaxed 3 of the potential's forms on the faces.", "lab_check": "Too few measurements could be compared to pass or fail our changes to cohesion in conducting compounds. r²SCAN had the right sign for 0 of 2 guests that mechanical tests find to strengthen NiAl's boundaries, or for 2 of 2 with the guest left where the cut finds it. No other compound was checked.", "with_the_guest_in_its_lowest_form_on_or_just_under_either_face": {"form": "in place of Ni, 0.4 Å beneath the outermost plane of a face that ends in Si, though open to the vacuum", "r²SCAN": {"site_without_the_guest": {"neighbours": "5 Si at a mean 2.28 Å and 4 Ni at a mean 2.76 Å"}, "guest_off_that_site_A": 0.44, "guest_to_neighbours_A": {"Si": [2.38, 2.39, 2.49, 2.49, 2.5], "Ni": [2.64, 2.76, 2.78]}, "largest_move_of_the_host_A": 0.22, "guest_Bader_charge_e": 0.14, "change_in_work_function_eV": 0.15, "segregation_energy_eV": -0.25}, "change_in_work_of_separation_eV_per_guest": {"r²SCAN": -0.09, "PBEsol": -0.07, "RPBE": 0.09}, "at_this_coverage": {"r²SCAN": {"J_m2": -0.02, "percent_of_the_clean_work": -0.7}}, "agreement": "The methods disagree on the sign. In r²SCAN and PBEsol it lowers the work of separation of the boundary. In RPBE it raises the work of separation of the boundary. They span 0.18 eV, or 200% of the largest."}, "with_the_guest_left_where_that_cut_finds_it": "the same form"}, "structure": {"about": "The lowest form at the boundary, relaxed in r²SCAN, in Å, from the guest outwards. The boundary is normal to z.", "cell": [[5.111, 6.496, 0.0], [-5.111, 6.496, 0.0], [0.0, 0.0, 28.746]], "atoms": "W 0.00 0.00 0.00; Si 1.83 -1.33 0.61; Si 1.11 2.09 0.57; Si -1.69 0.39 1.72; Si -1.60 -1.29 -1.35; Si -0.80 1.95 -1.30; Si 1.03 0.40 -2.24; Ni 0.14 -2.64 -0.56; Ni -2.58 0.66 -0.50; Ni 2.67 0.63 -0.48; Ni 0.07 -0.96 2.69; Ni 0.10 1.62 2.50; Si -0.75 -2.82 1.58; Ni 0.07 -1.55 -3.00; Si -3.48 -1.21 0.63; Ni -2.39 -3.10 -0.13; Ni -2.48 -1.62 2.59; Si 3.56 0.35 1.65; Si 1.78 0.38 3.52; Ni 0.15 3.94 -0.55; Si -0.79 3.62 1.59; Si 3.61 -1.27 -1.32; Ni -2.35 3.30 -0.21; Si 1.76 -2.89 -2.26; Ni 2.68 -1.62 2.63; Ni 0.14 2.26 -3.41; Ni -2.41 1.67 -3.05; Si -0.82 0.31 -4.16; Ni -2.47 2.31 2.63; Ni 2.68 2.30 2.55; Ni -2.51 -1.01 -3.42; Ni 2.62 -1.00 -3.39; Ni 2.70 1.66 -3.07; Si 1.74 3.60 -2.25; Si 1.06 -4.44 0.57; Si 0.96 -2.89 3.54; Si -4.10 0.36 -2.25; Si -0.85 -4.52 -1.30; Si -3.37 0.37 3.55; Si -1.48 -1.18 4.54; Si -0.87 2.05 4.50; Si 0.97 3.57 3.50; Ni 0.16 0.13 5.27; Si -1.52 -2.94 -4.16; Si 1.01 -1.32 -5.11; Ni 0.14 -4.24 -3.37; Ni 0.10 -4.83 2.55; Si -1.54 3.55 -4.18; Si 1.74 1.93 -5.15; Ni 0.07 4.91 -3.06; Si 3.64 -1.17 4.57; Si 4.31 0.31 -4.16; Ni 0.10 5.52 2.62; Ni -2.41 0.70 5.64; Ni 0.06 -2.56 5.66; Ni 0.13 0.56 -6.24; Ni 2.69 0.70 5.65; Ni 0.03 -6.38 -0.14; Ni -2.42 -0.02 -5.91; Si -0.89 -4.43 4.53; Si -3.38 1.92 -5.13; Ni 2.69 -0.02 -5.90; Ni -2.52 -3.10 5.26; Ni 2.60 -3.11 5.24; Ni 0.06 3.23 -5.91; Ni 0.06 -3.27 -5.90; Si 1.73 -1.24 6.42; Si 1.03 2.01 6.41; Ni 0.07 3.93 5.63; Si -0.80 -1.39 -7.04; Ni -2.49 -2.68 -6.24; Ni -4.95 0.14 5.29; Ni 2.61 -2.68 -6.25; Si -3.38 -1.24 6.41; Si 1.01 5.17 -5.14; Si -0.81 0.36 7.36; Si -1.55 1.86 -7.04; Si 1.04 -4.48 6.42; Si -1.55 -2.88 7.36; Si 3.57 1.86 -7.04; Si 1.72 0.22 -7.98; Ni 0.13 -1.58 8.16; Si -1.55 3.61 7.35; Si 4.30 0.37 7.38; Si 1.03 -3.03 -7.99; Ni 0.14 -5.93 -6.25; Si -3.39 0.22 -7.99; Ni -2.49 1.67 8.16; Ni 2.61 1.67 8.16; Si -0.82 5.11 -7.04; Si 1.03 3.47 -7.99; Ni 0.06 2.25 8.49; Ni 0.06 1.53 -8.75; Ni -2.42 -1.00 8.50; Ni 2.69 -1.00 8.50; Ni 0.16 -1.16 -9.14; Ni -2.42 -1.71 -8.75; Ni 2.69 -1.71 -8.76; Si 1.01 0.30 9.27; Ni 0.06 -4.24 8.49; Ni 0.13 4.91 8.16; Ni -2.52 2.09 -9.14; Ni 2.60 2.08 -9.14; Si 1.74 -2.95 9.27; Si -1.47 0.16 -9.86; Ni 0.06 -4.96 -8.76; Si 1.74 3.55 9.27; Si -4.10 0.31 9.27; Si -0.82 -1.32 10.24; Si -0.89 -3.08 -9.86; Si -0.89 3.41 -9.86; Si 3.64 0.16 -9.86; Si -1.54 1.92 10.23; Ni 0.16 5.33 -9.14; Si 3.57 1.92 10.23; Si 0.98 1.88 -10.87; Si 1.78 -1.36 -10.87; Ni -2.50 -0.02 11.01; Ni 2.62 -0.02 11.01; Ni 0.06 0.56 11.35; Si -3.33 -1.37 -10.87; Ni 0.14 3.23 11.00; Ni 0.14 -3.27 11.01; Si -0.81 5.17 10.23; Ni 0.10 -0.04 -11.82; Si 0.98 -4.61 -10.87; Ni -2.42 -2.68 11.34; Ni 2.69 -2.68 11.34; Ni -2.46 0.61 -11.82; Ni 0.10 -2.64 -11.82; Ni 2.66 0.61 -11.82; Si 1.01 -1.39 12.14; Si 1.74 1.86 12.14; Ni 0.10 3.85 -11.82; Ni -2.46 3.21 -11.82; Ni -2.46 -3.29 -11.82; Si -3.37 1.86 12.14; Ni 0.06 -5.93 11.35; Ni -5.01 -0.04 -11.82; Si -0.78 1.88 -12.77; Si -1.58 -1.37 -12.77; Si -1.52 0.22 13.09; Si 1.01 5.11 12.14; Si 3.53 -1.36 -12.77; Si -0.83 -3.03 13.09; Si -0.83 3.46 13.09; Si 3.59 0.22 13.09; Si -0.78 -4.61 -12.77; Si 1.67 0.16 -13.78; Ni 0.14 1.54 13.86; Si 1.09 -3.08 -13.78; Ni -2.49 -1.71 13.86; Ni 2.62 -1.71 13.86; Si -3.44 0.16 -13.78; Si 1.09 3.41 -13.78; Ni 0.04 -1.16 14.24; Ni -2.40 2.08 14.24; Ni 2.71 2.08 14.24; Ni 0.14 -4.96 13.86; Ni 0.04 5.33 14.24"}, "run_times": ["relaxations with the learned potential PET-MAD, which propose the guest's sites, 3 runs (96 to 160 atoms): 166 to 296 s each on 16 vCPUs (AMD EPYC, Intel Xeon).", "r²SCAN relaxation, 9 runs (96 to 160 atoms): 98 to 1,333 s each on 8 vCPUs (AMD EPYC, Intel Xeon).", "r²SCAN single point, with a search for lower electronic states, in the DFT code, 2 runs (96 atoms): 336 to 572 s each on 8 vCPUs (AMD EPYC, Intel Xeon).", "PBEsol stresses of the perfect crystal, for its lattice, in the DFT code (8 atoms): 54 s on 16 vCPUs (AMD EPYC).", "PBEsol single point, with a search for lower electronic states, in the DFT code, 2 runs (96 atoms): 165 to 269 s each on 8 vCPUs (AMD EPYC).", "RPBE stresses of the perfect crystal, for its lattice, in the DFT code (8 atoms): 49 s on 16 vCPUs (AMD EPYC).", "RPBE single point, with a search for lower electronic states, in the DFT code, 2 runs (96 atoms): 156 to 274 s each on 8 vCPUs (AMD EPYC).", "r²SCAN single point, with a search for lower electronic states, in the DFT code, 2 runs (160 atoms): 39 to 70 s each on one H200.", "r²SCAN single point, with a search for lower electronic states, in the DFT code, 4 runs (160 atoms): 740 to 1,624 s each on 16 vCPUs (AMD EPYC, Intel Xeon).", "PBEsol single point, with a search for lower electronic states, in the DFT code (160 atoms): 381 s on 16 vCPUs (AMD EPYC).", "PBEsol single point, with a search for lower electronic states, in the DFT code, 2 runs (160 atoms): 21 to 27 s each on one H200.", "RPBE single point, with a search for lower electronic states, in the DFT code (160 atoms): 367 s on 16 vCPUs (Intel Xeon).", "RPBE single point, with a search for lower electronic states, in the DFT code, 2 runs (160 atoms): 23 to 34 s each on one H200.", "r²SCAN relaxation (160 atoms): 13 s on one H200.", "r²SCAN relaxation, 4 runs (160 atoms): 13 to 21 s each on one H100.", "r²SCAN single point, with a search for lower electronic states, in the DFT code (160 atoms): 87 s on one H100.", "PBEsol single point, with a search for lower electronic states, in the DFT code (160 atoms): 30 s on one H100.", "RPBE single point, with a search for lower electronic states, in the DFT code (160 atoms): 31 s on one H100."]}